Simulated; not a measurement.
{"title": "On bare α-Fe₂O₃(01-12), TiCl₄ converts the oxide: one Fe atom leaves with Cl ligands, and the rest of the reagent stays", "sort": "conversion", "process": "A model of a step in thermal atomic layer etching. Materials and reagents are varied systematically, so this pair needn't be a known or workable etch.", "surface": "bare α-Fe₂O₃(01-12). The reacting atom is one of the top Fe atoms, chosen for its low coordination. It starts with 5 O as neighbours.", "notation": "Each energy is that of its equation's right side less the left, so it's negative where energy is released. What isn't in square brackets is a gas.", "series": [{"series": "On oxides, TiCl₄ converts the oxide: a metal atom leaves with Cl ligands, and the rest of the reagent stays", "what_changes": "the surface", "here": "bare α-Fe₂O₃(01-12)"}, {"series": "On bare α-Fe₂O₃(01-12), a reagent converts the oxide: one Fe atom leaves with Cl ligands, and the rest of the reagent stays", "what_changes": "the reagent", "here": "TiCl₄"}, {"series": "On bare α-Fe₂O₃(01-12), MCl₄ converts the oxide: one Fe atom leaves with Cl ligands, and the rest of the reagent stays", "what_changes": "the central atom M", "here": "Ti"}], "method": {"slab": "The slab was cut from the crystal, at r²SCAN+rVV10's lattice, as a stoichiometric and nonpolar one whose ending the learned potential PET-MAD chose. Both its sides were relaxed in r²SCAN+rVV10 before its lowest atoms were held. Its ions start in high spin, in an antiferromagnetic order. The searches for lower electronic states keep that order, and no Hubbard U is used. For this record DFT relaxed all but the 50 held atoms of the slab's 150 (Fe₆₀O₉₀), in a periodic cell of 11.36 by 11.91 Å at 86° (1.35 nm²) that is 30 Å high.", "dft": "Plane-wave PAW DFT in our DFT code, with a cutoff of 570 eV (around which the plane waves fade out), the Γ point alone, Gaussian smearing of 0.02 eV and a dipole correction. Each gas is one molecule in a box, at the same cutoff. Structures were converged on r²SCAN+rVV10's own forces, to 0.03 eV/Å unless a doubt says otherwise, by our optimiser, in which a learned potential only chooses the next point. Each energy is then a single point with a search for lower electronic states, magnetic ones included. The values in HSE06-D3(BJ), rev-vdW-DF2, RPBE and ωB97M-V are such single points on r²SCAN+rVV10's structures, and not those methods' own minima or saddles. RPBE has no dispersion term, so can put a state that dispersion binds, as it does a large adsorbed molecule, far too high.", "search": "Each changed surface was searched with the potential PET-MAD-S 1.6, learned from r²SCAN without spin, with D3(BJ) added, in 432 relaxations from random starts, short hot dynamics, ligands placed anew and hops of anions. That potential was shown Ga in place of Fe. The lowest forms were then annealed and ranked again by a second learned potential, for further starts. Only forms in which every ligand is whole and bonded to some metal atom or the new centre, and no other metal atom has moved by over 1.6 Å, were counted. Those counts include a deeper search, from new starts and with more moves of anions, for the surface with 1 Ti in place of its Fe atom, and 1 Cl adsorbed. Molecules' shapes and spins were searched with the learned potential OrbMol-v2. DFT relaxed the lowest one or few of each, and its own lowest is given. A lower form may exist."}, "known_errors": ["This sort of step hasn't been checked against measurements on surfaces.", "A search with twice the effort and another seed led DFT to a form of one of the changed surfaces over 0.1 eV lower in 11 of 46 repeated cases (by up to 1.33 eV). Those repeats were made without any deeper search. On halides, slabs with 1.5 to 2.1 times the atoms changed 12 cases' energies by 0.076 eV on average (2.1% of their mean size), and by at most 0.22. VASP, on the same structures and where it found the same total moments, changed 26 cases' energies by 0.035 eV on average (1.3% of their mean size), and by at most 0.18. A finer k-mesh changed 24 cases' energies by 0.007 eV on average (0.2% of their mean size), and by at most 0.08.", "With two or more ligands on the atom, one search alone can miss a far lower form. ", "Molecules and crystals passed our check of the changes between like cases, against measured or tabulated enthalpies, which include the vibrations that these energies lack. r²SCAN+rVV10's mean errors, with their shares of the enthalpies' mean size, were 0.17 eV (5%) for 19 sublimations of halides, 0.10 eV (9%) for 13 gaseous dimers and adducts, 0.31 eV (33%) for 9 gas reactions that each exchange two to four F for Cl (half of it from InF₃ alone) and 0.33 eV (35%) for 4 reactions that form gaseous acetylacetonates. In the first two groups its values mostly lie above the enthalpies. On r²SCAN+rVV10's structures the four shares were 4, 8, 50 and 52% in HSE06-D3(BJ); 11, 10, 39 and 46% in rev-vdW-DF2; 43, 42, 41 and 53% in RPBE; 4, 5, 35 and 24% in ωB97M-V.", "Energies are electronic ones, extrapolated to no smearing, with no zero-point, thermal or entropy terms and no spin–orbit coupling. They hold for this slab and coverage, and the slab's size wasn't varied for this case.", "These are differences between minima. No barrier was calculated, nor any decomposition of the ligands, and each gas is the one written molecule, though some would condense or form larger ones.", "A conversion counts from the free reagent and the bare surface, so it includes the binding of all that stays. The merely adsorbed reagent may lie far lower, so a negative value doesn't show that the oxide is etched."], "values": [{"quantity": "energy of the conversion", "definition": "[the starting surface] + TiCl₄ → [the surface with 1 Ti in place of its Fe atom, and 1 Cl adsorbed] + FeCl₃", "eV": {"r²SCAN+rVV10": -0.81, "HSE06-D3(BJ)": -1.23, "rev-vdW-DF2": -0.49, "RPBE": -0.44, "ωB97M-V": -1.12}, "agreement": "The 4 methods with dispersion agree on the sign, and span 0.74 eV, or 91% of r²SCAN+rVV10's value. RPBE, without dispersion, has the same sign as r²SCAN+rVV10."}], "notes": ["HSE06-D3(BJ)'s values are less sure, since the program warned of the starting surface and the surface with 1 Ti in place of its Fe atom, and 1 Cl adsorbed (dispersion reference change).", "D3's coefficients for Fe switch near these structures, by a step of about 0.14 eV for each such atom, so HSE06-D3(BJ)'s values, and any that build on them, are less sure."], "states": {"about": "All of these are r²SCAN+rVV10's, unless a key names another method. An atom's number is its place in the cell, and a bonded neighbour is any atom within about 1.3 times the sum of the covalent radii. Atoms' moments are Hirshfeld's. A slab's gap and edges are those of the whole thin slab at its k-points, surface states and underside included, so they aren't the material's own. Where a molecule has no bound empty level, its LUMO is a state of its box. The dipole is the whole cell's, and is positive where its positive end is on top. Numbers differ from state to state. Positions are those of the reacting atom, its ligands and their bonded neighbours, or of the atoms around a vacancy, with the vacuum along +z.", "each": [{"state": "the starting surface", "formula": "Fe₆₀O₉₀", "bonded_neighbours_Å": {"Fe35": "O137 1.84, O134 1.89, O103 1.97, O101 1.98, O102 2.18"}, "bonds_that_tie_it_to_the_surface_Å": {"Fe35": [1.84, 1.89, 1.97, 1.98, 2.18]}, "bader_charges_e": {"Fe35": 1.76}, "moments_muB": {"cell": 0.0, "Fe35": -3.85, "sizes on the other Fe": "3.85 to 3.90"}, "gap_eV": {"r²SCAN+rVV10": 1.35, "HSE06-D3(BJ)": 3.24}, "band_edges_from_the_vacuum_eV": {"r²SCAN+rVV10": {"highest_filled": -5.79, "lowest_empty": -4.45}, "HSE06-D3(BJ)": {"highest_filled": -6.78, "lowest_empty": -3.55}}, "dipole_e_Å": 0.01, "positions_Å": "Fe35 8.18 10.28 15.08; O101 9.91 11.05 14.50; O102 9.13 8.40 14.50; O103 7.46 10.23 13.24; O134 6.82 9.03 15.50; O137 7.30 11.84 15.50"}, {"state": "TiCl₄", "formula": "TiCl₄", "bonded_neighbours_Å": {"Ti1": "Cl3 2.17, Cl4 2.17, Cl5 2.17, Cl2 2.17"}, "bader_charges_e": {"Ti1": 2.03, "Cl5": -0.51}}, {"state": "the surface with 1 Ti in place of its Fe atom, and 1 Cl adsorbed", "formula": "Fe₅₉TiO₉₀Cl", "other_starts_relaxed_by_dft_lie_higher_by_eV": [0.31, 0.34], "bonded_neighbours_Å": {"Ti150": "O136 1.80, O133 1.87, O100 2.05, O101 2.19, O102 2.25, Cl151 2.24"}, "bonds_that_tie_it_to_the_surface_Å": {"Ti150": [1.8, 1.87, 2.05, 2.19, 2.25]}, "ligands'_bonds_to_metal_atoms_Å": ["Cl: Cl151–Ti150 2.24"], "bader_charges_e": {"Ti150": 2.25, "Cl151": -0.6}, "moments_muB": {"cell": 5.0, "Ti150": 0.1, "sizes on the other Fe": "3.84 to 3.93"}, "gap_eV": {"r²SCAN+rVV10": 1.32, "HSE06-D3(BJ)": 3.17}, "band_edges_from_the_vacuum_eV": {"r²SCAN+rVV10": {"highest_filled": -6.23, "lowest_empty": -4.92}, "HSE06-D3(BJ)": {"highest_filled": -7.24, "lowest_empty": -4.07}}, "dipole_e_Å": -0.32, "positions_Å": "O100 9.88 11.03 14.48; O101 9.12 8.43 14.52; O102 7.49 10.19 13.29; O133 6.80 9.05 15.50; O136 7.32 11.78 15.47; Ti150 8.24 10.23 15.41; Cl151 9.14 10.05 17.46"}, {"state": "FeCl₃", "formula": "FeCl₃", "other_starts_relaxed_by_dft_lie_higher_by_eV": [0.0], "bonded_neighbours_Å": {"Fe1": "Cl4 2.12, Cl2 2.12, Cl3 2.12"}, "bader_charges_e": {"Fe1": 1.51, "Cl2": -0.51, "Cl3": -0.51, "Cl4": -0.51}, "moments_muB": {"molecule": 5.0, "Fe1": 3.97, "Cl2": 0.34, "Cl3": 0.34, "Cl4": 0.34}, "homo_lumo_gap_eV": {"r²SCAN+rVV10": 1.75, "HSE06-D3(BJ)": 3.43}, "positions_Å": "Fe1 7.77 7.56 8.32; Cl2 7.30 9.53 8.97; Cl3 6.71 6.70 6.70; Cl4 9.30 6.46 9.30"}]}, "run_times": ["r²SCAN+rVV10 relaxation in our DFT code, with the learned potential PET-MAD choosing the steps, 4 runs (150 to 151 atoms): 288 to 1,285 s each on 16 vCPUs (AMD EPYC, Intel Xeon).", "r²SCAN+rVV10 single point in our DFT code, with a search for lower electronic states, 4 runs (150 to 151 atoms): 230 to 1,148 s each on 16 vCPUs (AMD EPYC, Intel Xeon).", "search for low forms with the learned potential PET-MAD and D3(BJ), 4 runs (151 to 152 atoms): 1,151 to 3,740 s each on 16 vCPUs (AMD EPYC, Intel Xeon).", "search for low forms with the learned potential PET-MAD and D3(BJ) (150 atoms): 2,858 s on 32 vCPUs (AMD EPYC).", "rev-vdW-DF2 single point in our DFT code, with a search for lower electronic states, 2 runs (150 to 151 atoms): 80 to 242 s each on 16 vCPUs (AMD EPYC, Intel Xeon 6975P-C).", "RPBE single point in our DFT code, with a search for lower electronic states, 2 runs (150 to 151 atoms): 80 to 91 s each on 16 vCPUs (AMD EPYC).", "HSE06-D3(BJ) single point in our DFT code, with a search for lower electronic states (150 atoms): 29 s on one H200.", "ωB97M-V single point in our DFT code, with a search for lower electronic states, 2 runs (150 to 151 atoms): 61 to 75 s each on one H100.", "search for a molecule's low forms with the learned potential OrbMol-v2, 2 runs (4 to 5 atoms): 16 to 22 s each on 8 vCPUs (AMD EPYC).", "r²SCAN+rVV10 relaxation of a molecule in our DFT code, with the learned potential OrbMol-v2 choosing the steps, 3 runs (4 to 5 atoms): 15 to 149 s each on 16 vCPUs (AMD EPYC, Intel Xeon).", "r²SCAN+rVV10 single point of a molecule in our DFT code, with a search for lower electronic states, 3 runs (4 to 5 atoms): 44 to 118 s each on 8 vCPUs (AMD EPYC, Intel Xeon).", "rev-vdW-DF2 single point of a molecule in our DFT code, with a search for lower electronic states, 2 runs (4 to 5 atoms): 27 to 64 s each on 8 vCPUs (AMD EPYC, Intel Xeon).", "RPBE single point of a molecule in our DFT code, with a search for lower electronic states, 2 runs (4 to 5 atoms): 11 to 37 s each on 8 vCPUs (AMD EPYC, Intel Xeon).", "HSE06-D3(BJ) single point of a molecule in our DFT code, with a search for lower electronic states, 2 runs (4 to 5 atoms): 10 s each on one H100.", "ωB97M-V single point of a molecule in our DFT code, with a search for lower electronic states (5 atoms): 16 s on one H200.", "anneals by molecular dynamics, and relaxations with a learned potential, and not DFT (151 atoms): 105 s on one shared H100.", "HSE06-D3(BJ) single point in our DFT code, with a search for lower electronic states (151 atoms): 25 s on one H100.", "ωB97M-V single point of a molecule in our DFT code, with a search for lower electronic states (4 atoms): 17 s on one H100."]}